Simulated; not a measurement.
{"formula": "Ge3Si13", "space_group": "P1", "property": "a calculation that gave no result", "of": {"calculation": "a switching path"}, "method": {"name": "a switching path, for the crystal as relaxed in r²SCAN", "program": "The DFT code for the ground state"}, "structure": {"cell": {"a": 6.714, "b": 10.254, "c": 10.255, "alpha": 81.78, "beta": 70.9, "gamma": 83.74}, "sites": [["Ge", "1a", 0, 0, 0], ["Ge", "1a", 0.0008, 0.3736, 0.8759], ["Ge", "1a", 0.3724, 0.6059, 0.046], ["Ge", "1a", 0.5001, 0.8155, 0.062], ["Ge", "1a", 0.8728, 0.6735, 0.3581], ["Ge", "1a", 0.8739, 0.5506, 0.7305], ["Si", "1a", 0.0004, 0.2499, 0.2506], ["Si", "1a", -0.0003, 0.8787, 0.3754], ["Si", "1a", 0.0002, 0.755, 0.7478], ["Si", "1a", 0.0025, 0.498, 0.4966], ["Si", "1a", 0.3723, 0.8614, 0.2995], ["Si", "1a", 0.3725, 0.7369, 0.6708], ["Si", "1a", 0.3736, 0.1109, 0.5464], ["Si", "1a", 0.3746, 0.2329, 0.1717], ["Si", "1a", 0.3747, 0.4839, 0.4215], ["Si", "1a", 0.378, 0.9884, 0.9176], ["Si", "1a", 0.3794, 0.3597, 0.7941], ["Si", "1a", 0.4931, 0.6882, 0.4384], ["Si", "1a", 0.4962, 0.5636, 0.8082], ["Si", "1a", 0.499, 0.0631, 0.3134], ["Si", "1a", 0.5004, 0.1896, 0.9363], ["Si", "1a", 0.5008, 0.3127, 0.5613], ["Si", "1a", 0.5001, 0.4338, 0.1894], ["Si", "1a", 0.5002, 0.9393, 0.6854], ["Si", "1a", 0.8718, 0.1713, 0.857], ["Si", "1a", 0.8725, 0.0487, 0.2369], ["Si", "1a", 0.8722, 0.4203, 0.1126], ["Si", "1a", 0.8748, 0.2968, 0.4835], ["Si", "1a", 0.8739, 0.9249, 0.6084], ["Si", "1a", 0.8776, 0.7947, 0.982], ["Si", "1a", 0.9948, 0.6234, 0.1228], ["Si", "1a", 0.9994, 0.1264, 0.6239]], "relaxed_in": "r²SCAN", "starting_structure": "a calculated one from the Open Quantum Materials Database"}, "ground_state": {"method": "r²SCAN", "program": "dft", "energy_above_hull_meV_per_atom": 5, "magnetic_order": "none"}, "notes_on_the_results": {"notes": ["The polarisation would be the change from a reference, a non-polar structure halfway to the reversed crystal, and each one that DFT was given couldn't be relaxed, or changed too far as it relaxed. The search found only far references, which take a large shear, or a shift of over 1.2 Å for some atom or 0.56 Å as a root mean square. A real crystal may well not switch by so long a route. Of five far references that were found, DFT was given only the two that a learned potential, PET-OMat, chose after relaxing each itself. No value here is the potential's.", "The remaining notes are on the crystal's structure and ground state.", "At its size, the gap in r²SCAN is typically 20 to 40% too narrow, by our tests, and can be under half the real one."]}, "run_times": {"this_calculation": ["The learned potential PET-OMat, screening of polarisation-switching paths (32 atoms, 5 paths): 51 s on 4 vCPUs (AMD EPYC).", "r²SCAN relaxation, 5 runs (32 atoms): from 78 s (72 k-points, 7 steps) to 4.0 min (180 k-points, 8 steps) on 16 vCPUs (Intel Xeon), summing to 14 min.", "r²SCAN single point, 2 runs (32 atoms): 60 s (180 k-points) and 64 s (144 k-points) on 16 vCPUs (Intel Xeon).", "Together these used 4.4 vCPU-hours."]}}